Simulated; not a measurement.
{"formula": "CsCuMnSe2", "space_group": "Cmme", "property": "refractive index and optical absorption", "method": {"name": "r²SCAN+rVV10 by independent particles, moved to HSE06's gap, without excitons, local fields, phonons or spin–orbit coupling", "program": "dft", "known_error": "We have no test on magnets, and in our tests on 54 other crystals with direct gaps over 1.2 eV, it missed the refractive index measured below the gap by 3% on average."}, "notes": ["In a magnet one shift for all transitions is crude, and those within an ion's own shell, which colour many such crystals, are missing.", "The onsets share the error of HSE06's gap. In our tests on 44 magnetic insulators of 3d metals, HSE06 missed the measured gap, mostly an edge of absorption, by 0.7 eV on average, and was usually too wide.", "The remaining notes are on the crystal's structure and ground state.", "Without a U, the gap in r²SCAN+rVV10 of a compound with moments on an open d shell can be several times too narrow.", "r²SCAN+rVV10 can choose the wrong magnetic order, or give one to a crystal that really has none."], "structure": {"cell": {"a": 6.074, "b": 14.586, "c": 6.013}, "sites": [["Cs", "4g", 0, 0.25, 0.2324], ["Cu", "4c", 0, 0, 0], ["Mn", "4b", 0.25, 0, 0.5], ["Se", "8m", 0, 0.1048, 0.7218]], "relaxed_in": "r²SCAN+rVV10", "starting_structure": "a calculated one from the Alexandria database"}, "values": {"refractive_index_at_long_wavelengths": 2.29, "electronic_permittivity": 5.22, "refractive_index_at_589_nm": 2.43, "refractive_index_at_589_nm_by_polarisation": {"along a": 2.51, "along b": 2.33, "along c": 2.45}, "birefringence_at_long_wavelengths": 0.116, "birefringence_at_589_nm": 0.183, "abbe_number": 10, "onset_of_direct_absorption_at_1_per_μm_eV": 2.91, "onset_above_band_gap_eV": 0.07, "onset_of_direct_absorption_at_10_per_μm_eV": 3.3, "direct_absorption_at_589_nm_per_μm": 0, "efficiency_of_an_ideal_solar_cell_0.5_μm_thick_by_direct_absorption_percent": 5.5}, "ground_state": {"method": "r²SCAN+rVV10", "program": "dft", "energy_above_hull_meV_per_atom": 24, "magnetic_order": "antiferromagnetic"}, "notes_on_the_results": {"notes": ["Every transition is moved up by 0.98 eV, which makes the least direct gap 2.85 eV, as in HSE06. That is also its band gap.", "The transition across r²SCAN+rVV10's least direct gap is weak: its Kane energy 2|p|²/m is 0.64 eV, as a mean over polarisations (1.9 along a, 0.00 along b and 0.00 along c). The first transition at that point whose mean Kane energy is 1 eV or more lies 0.46 eV higher.", "Some polarisation reaches 1 per μm at 2.87 eV, and at 3.11 eV all of them do, a spread of 0.25 eV. By axis, it is first reached at 2.87 eV along a, 3.11 eV along b and 2.92 eV along c.", "Up to 10 eV, the mean ε₂, smoothed by 0.1 eV, has peaks of 5.1 at 4.4 eV, 5.7 at 5.7 eV and 6.0 at 7.1 eV.", "Sunlight (AM1.5G) offers 2.8 mA/cm² above the band gap of 2.85 eV, of which a film 500 nm thick on a mirror, with no reflection at its front, absorbs 2.4. With only the radiative loss of a perfect absorber with that gap, a film's efficiency would be 5.5%."]}, "run_times": {"this_property": ["HSE06 single point with band energies (20 atoms, 24 k-points, bands at 3 k-points, spin-polarised): 96 s on 32 vCPUs (Intel Xeon).", "r²SCAN+rVV10 single point with independent-particle optics (20 atoms, 80 k-points, 40-point k-mesh for the optics, 266 bands, k·p interpolation between the k-points, spin-polarised): 3.0 min on 16 vCPUs (Intel Xeon).", "r²SCAN+rVV10 single point with independent-particle optics (20 atoms, 80 k-points, 1 k-point for the optics, 56 empty bands, spin-polarised): 66 s on 16 vCPUs (Intel Xeon).", "Together these used 2.0 vCPU-hours."]}}